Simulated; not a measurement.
{"formula": "Ti2Ir", "space_group": "Cmcm", "property": "optical response and colour of a metal", "method": {"name": "r²SCAN", "program": "dft", "known_error": "In our tests on 21 metals, its reflectance near 633 nm missed the measured one by 4 percentage points in the median, but by 19 to 28 in copper, TiN and AuAl₂, and in an earlier test by 38 in VN."}, "notes": ["The spectrum is that of independent particles, without local fields or spin–orbit coupling. The free electrons' damping isn't calculated, but taken as 0.1 eV. The transitions between bands are smeared by 0.1 eV, and their lifetimes, which would smooth peaks and dips, are left out.", "A reflectance is a flat surface's at normal incidence, and the colour is that of its mirror reflection in daylight. They and ε are means over polarisations. The film is free-standing and has that mean ε, and the sunlight is AM1.5G. The sphere is far smaller than the wavelength, and a value for a range is a mean over photon energy. The dip is the lowest clear local minimum from 390 to 750 nm, and its place is only rough.", "The lowest plasmon is taken as the first energy at which ε₁ rises through zero with an ε₂ under 2, or under 5 if that zero is sharp. The strongest peak of energy loss can lie far higher. Over 8 eV ε₁ often grazes zero, so the plasmon can be many eV wide, and another zero could have counted. Its energy hasn't been tested against measurement."], "structure": {"cell": {"a": 3.066, "b": 13.478, "c": 4.418}, "sites": [["Ti", "4c", 0, 0.083, 0.25], ["Ti", "4c", 0, 0.7556, 0.25], ["Ir", "4c", 0, 0.4183, 0.25]], "relaxed_in": "r²SCAN", "starting_structure": "a calculated one from the Open Quantum Materials Database"}, "values": {"unscreened_plasma_energy_of_free_electrons_eV": 3.51, "least_unscreened_plasma_energy_over_polarisations_eV": 2.59, "polarisation_of_plasmon_and_onset": "along c", "lowest_plasmon_eV": 13.85, "interband_onset_eV": null, "reflectance_percent": {"450 nm": 51, "550 nm": 58, "633 nm": 61, "650 nm": 61}, "permittivity_at_633_nm": {"ε1": 0.67, "ε2": 32}, "dip_in_reflectance": {"wavelength_nm": 420, "reflectance_percent": 50}, "interband_ε2": {"0.5 eV": 39, "0.75 eV": 42, "1 eV": 40, "1.25 eV": 38, "1.5 eV": 40, "2 eV": 31, "3 eV": 19, "5 eV": 13}, "colour_CIELAB": {"L*": 81, "a*": 1, "b*": 7, "C*": 7}, "sunlight_absorbed_by_an_opaque_piece_percent": 41, "daylight_through_a_10_nm_film_percent": 17, "width_of_hyperbolic_range_eV": 0.0, "absorption_of_a_small_sphere_in_water_um2_per_um3": {"400 to 700 nm": 11, "700 to 1350 nm": 3.0}, "mean_interband_ε2_from_800_to_2500_nm": 40}, "ground_state": {"method": "r²SCAN", "program": "dft", "energy_above_hull_meV_per_atom": 20, "magnetic_order": "none"}, "notes_on_the_results": {"notes": ["The free electrons' plasma energy is 3.51 eV (3.9 along a, 2.6 along b and 3.9 along c). The plasmon is given for light polarised along c, where the crystal conducts best. That polarisation's ε₁ first rises through zero at 0.54 eV, but with an ε₂ of 38 that is too damped to count as a plasmon. The lowest zero that is sharp, or has little loss, is the plasmon at 13.85 eV.", "Up to 8 eV, the mean ε₂ of the transitions between bands has a local peak of 42 at 0.8 eV. For light polarised along c, the ε₂ of the transitions between bands is already over 1 at 0.3 eV, the lowest energy that is looked at, so no onset is given. A clear window, in which it stays under 1 just above the plasmon, is looked for only where the plasmon lies under 5 eV.", "At 633 nm, by axis, ε is −2.7 + 32i along a, 6.9 + 31i along b and −2.2 + 34i along c. Depending on the polarisation, it reflects 62% along a, 58% along b and 63% along c, a contrast of 5 points.", "The absorption of a small sphere of it in water has no strong, clear peak between 0.5 and 5 eV, but rises to 40 μm² per μm³ by 5 eV. The sphere's plasmon needs ε₁ near −3.5 and a small ε₂.", "From 3.34 eV to 3.84 eV, ε₁ is negative for one polarisation and positive for another, and that is the widest of several such stretches. But to count as hyperbolic it has to be larger in size than ε₂ in both, and no such range is 0.05 eV wide. Within that stretch it comes nearest at 3.64 eV, where ε is −2.3 + 20i along a, 2.5 + 22i along b and −1.5 + 24i along c.", "The remaining notes are on the crystal's structure and ground state.", "The crystal lies 20 meV per atom above another structure of this formula, one built by analogy with a form of Ti₂Rh, in space group I4/mmm."]}, "run_times": {"this_property": ["r²SCAN single point with independent-particle optics (6 atoms, 750 k-points, 101 bands, k·p interpolation between the k-points): 71 s on 4 vCPUs (AMD EPYC)."]}}